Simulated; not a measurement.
{"material": "amorphous In₈₅W₁₀Al₅ oxide", "family": "amorphous oxide semiconductors", "design": {"base": "In", "second": "W", "second_percent": 10, "third": "Al", "third_percent": 5, "fourth": null, "fourth_percent": 0}, "nominal_atomic_percent": {"Al": 1.89, "In": 32.08, "O": 62.26, "W": 3.77}, "method": "One cell of this glass, which learned potentials quenched from the melt and DFT then relaxed. One cell's values scatter about the glass's. Springs kept the hot anions from pairing. So fast a quench leaves more disorder than a real glass has, and the composition may really crystallise or unmix. VASP then calculated the cells in r²SCAN+rVV10 at one k-point, without spin. A cell counts as relaxed if no force is over 0.15 eV/Å. A learned potential proposes how the ions follow a strain or a field, and directions in which it slides are pinned. That can leave one cell's modulus a fifth too high. The moduli are Voigt's averages, an upper bound. Neighbours are counted within 1.32 times the cation's usual distance to its three nearest anions, and their means are over the cations. The mean bond length averages each kind of bond's median. The formation energy is from the elements' crystals and molecules, whose runs had their own cutoff and k-meshes, with no correction. The electrons' responses are plain r²SCAN's. ε∞ is from our DFT code, by perturbation theory on a 3×3×3 mesh, with the cells as VASP had relaxed them. The ions' part of κ is VASP's, with Born charges from a finite field at one k-point. The spectrum is VASP's, of independent electrons on a 3×3×3 mesh, with the empty bands raised by HSE06's shift. Tauc's line is fitted where α is 30,000 to 200,000 per cm, and no gap is given where it ends well below the cells' lowest transitions. The index is at 633 nm, from our DFT code's ε∞, with that spectrum's dispersion.", "check_against_measurements": {"summary": "Against measurements on dense films and bulk glasses of oxides and oxynitrides, this method's mean error, and its root-mean-square error in a change, were: density 1% low and 5% (45 cases); Young's modulus 18% low and 21% (29 cases); index 1% high and 3% (34 cases); dielectric constant κ 3% low and 37% (76 cases); Tauc gap 13% low and 23% (31 cases, and 1 with no value). Over amorphous materials of all sorts, they were 1% high and 2% for 50 bond lengths, and 1% high and 13% for 53 coordination numbers. No formation energy or thermal conductivity was compared. Those cases had ε∞ from VASP's finite field at one k-point, so the index and κ with our DFT code's ε∞ haven't been compared with measurements.", "properties": {"density": {"bar": "met", "least_change_taken_as_resolved": "12%"}, "Young's modulus": {"bar": "missed, with an error in a change of 21% (23% among films), against a bar of 11% and 64% for predicting no change", "least_change_taken_as_resolved": "26%"}, "refractive index": {"bar": "missed, with an error in a change of 4.1% among films, against a bar of 3.5% and 19% for predicting no change", "least_change_taken_as_resolved": "7%"}, "dielectric constant κ": {"bar": "missed, with an error in a change of 37% (45% among films), against a bar of 15% and 90% for predicting no change", "least_change_taken_as_resolved": "57%"}, "mean bond length": {"bar": "missed, with an error in a change of 2.7% among films, against a bar of 2% and 22% for predicting no change", "least_change_taken_as_resolved": "4%"}, "mean coordination number": {"bar": "missed, with an error in a change of 13% (15% among films), against a bar of 10% and 69% for predicting no change", "least_change_taken_as_resolved": "17%"}}}, "atoms_in_the_cell": {"Al": 2, "In": 32, "O": 63, "W": 4}, "density_g_per_cm3": 6.622, "youngs_modulus_gpa": 95.697, "mean_coordination": 5.579, "mean_bond_length_angstrom": 2.117, "formation_energy_ev_per_atom": -1.906, "static_dielectric_constant": 15.287, "refractive_index": 2.118, "bulk_modulus_gpa": 87.343, "shear_modulus_gpa": 36.321, "electronic_dielectric_constant": 4.248, "hse06_gap_between_levels_at_gamma_ev": 2.757, "failures": [], "structure_from_the_learned_potential": {"cubic_cell_side_angstrom": 11.135, "positions_angstrom": {"Al": [[3.101, 5.461, 7.165], [9.618, 2.874, 3.199]], "In": [[5.889, 10.175, 3.854], [4.429, 2.501, 5.123], [11.03, 6.475, 5.758], [1.997, 0.689, 7.847], [10.426, 8.858, 0.269], [2.176, 0.405, 0.198], [2.603, 8.774, 6.312], [8.009, 0.566, 1.065], [5.978, 3.973, 7.348], [10.723, 5.785, 2.046], [2.678, 0.185, 3.984], [0.555, 3.596, 7.538], [9.37, 9.078, 3.432], [10.923, 0.276, 5.607], [7.39, 9.168, 9.287], [4.943, 9.105, 0.682], [1.428, 8.16, 3.462], [10.93, 0.365, 2.068], [6.482, 4.239, 2.32], [5.141, 11.021, 7.19], [7.962, 5.654, 4.639], [2.83, 8.508, 9.442], [5.566, 7.347, 6.98], [3.553, 2.934, 9.576], [1.602, 4.121, 4.105], [7.687, 1.519, 4.699], [8.036, 9.165, 6.211], [10.797, 9.095, 8.285], [5.296, 6.179, 10.144], [8.745, 5.729, 7.856], [0.624, 6.158, 9.329], [4.7, 7.291, 3.924]], "O": [[9.334, 9.449, 9.738], [5.672, 3.31, 9.446], [6.346, 2.309, 6.024], [1.773, 0.872, 2.222], [3.876, 4.65, 11.066], [9.175, 10.11, 1.649], [6.019, 8.522, 5.262], [3.641, 7.182, 11.08], [10.996, 3.863, 2.917], [10.878, 7.983, 2.165], [1.877, 10.923, 5.866], [7.859, 8.046, 0.53], [1.468, 4.935, 6.125], [7.959, 3.586, 8.412], [8.101, 1.371, 10.196], [4.233, 9.105, 7.617], [0.804, 6.122, 3.748], [1.62, 9.801, 8.203], [8.014, 3.527, 3.636], [3.746, 6.832, 5.847], [9.952, 6.4, 0.01], [2.93, 4.481, 2.449], [8.459, 4.085, 11.099], [6.033, 0.012, 0.551], [3.149, 7.052, 2.399], [2.349, 4.301, 8.516], [3.916, 1.867, 0.383], [10.409, 7.107, 7.759], [0.754, 8.08, 10.079], [3.135, 9.141, 4.144], [4.265, 0.066, 2.465], [2.264, 6.917, 8.081], [6.508, 2.648, 0.808], [6.323, 5.693, 0.812], [4.143, 4.113, 6.376], [4.706, 0.283, 5.126], [10.484, 4.658, 8.781], [6.026, 5.645, 3.785], [0.313, 10.675, 0.241], [9.772, 1.734, 4.567], [7.018, 10.504, 7.68], [0.801, 8.256, 5.491], [2.45, 2.3, 4.614], [8.577, 5.782, 2.191], [9.853, 10.079, 6.736], [7.566, 6.093, 9.716], [0.284, 1.656, 7.148], [1.893, 1.664, 9.719], [4.783, 5.793, 8.21], [6.793, 0.83, 2.858], [5.659, 8.63, 2.508], [1.232, 5.631, 0.544], [7.557, 7.796, 7.697], [3.963, 1.428, 7.867], [5.686, 8.34, 10.021], [8.946, 7.608, 4.793], [7.949, 10.452, 4.559], [9.573, 5.036, 5.886], [6.985, 5.587, 6.543], [3.399, 9.984, 10.799], [5.016, 2.707, 2.957], [11.106, 10.282, 3.776], [9.498, 1.829, 1.792]], "W": [[7.485, 3.031, 10.078], [5.149, 1.399, 1.602], [2.921, 5.678, 1.116], [8.141, 6.334, 0.359]]}}, "structure_relaxed_by_dft": {"cubic_cell_side_angstrom": 11.112, "positions_angstrom": {"Al": [[3.089, 5.464, 7.138], [9.588, 2.867, 3.16]], "In": [[5.892, 10.143, 3.849], [4.408, 2.483, 5.132], [10.999, 6.465, 5.756], [1.998, 0.699, 7.808], [10.43, 8.833, 0.271], [2.162, 0.435, 0.171], [2.588, 8.753, 6.312], [8.009, 0.525, 1.021], [5.973, 3.97, 7.326], [10.704, 5.775, 2.048], [2.68, 0.175, 3.965], [0.538, 3.59, 7.555], [9.364, 9.049, 3.435], [10.907, 0.275, 5.582], [7.364, 9.147, 9.307], [4.929, 9.078, 0.685], [1.438, 8.138, 3.457], [10.908, 0.371, 2.071], [6.414, 4.206, 2.336], [5.139, 11.015, 7.186], [7.944, 5.649, 4.626], [2.847, 8.5, 9.419], [5.559, 7.341, 6.986], [3.557, 2.951, 9.54], [1.593, 4.108, 4.11], [7.668, 1.512, 4.666], [8.028, 9.149, 6.218], [10.781, 9.085, 8.278], [5.282, 6.151, 10.125], [8.722, 5.724, 7.856], [0.651, 6.142, 9.312], [4.684, 7.276, 3.923]], "O": [[9.316, 9.432, 9.732], [5.677, 3.325, 9.423], [6.345, 2.311, 6.005], [1.777, 0.882, 2.211], [3.871, 4.625, 11.044], [9.158, 10.056, 1.648], [6.031, 8.497, 5.257], [3.612, 7.149, 11.065], [10.973, 3.848, 2.889], [10.869, 7.957, 2.167], [1.888, 10.896, 5.852], [7.763, 8.035, 0.495], [1.456, 4.922, 6.129], [7.951, 3.601, 8.406], [8.12, 1.387, 10.158], [4.234, 9.103, 7.599], [0.802, 6.1, 3.759], [1.623, 9.8, 8.201], [7.988, 3.522, 3.609], [3.735, 6.818, 5.829], [9.913, 6.45, 0.013], [2.937, 4.47, 2.468], [8.473, 4.1, 0.013], [6.035, 11.097, 0.501], [3.134, 7.044, 2.398], [2.321, 4.338, 8.526], [3.91, 1.828, 0.351], [10.398, 7.092, 7.758], [0.783, 8.061, 10.069], [3.148, 9.123, 4.137], [4.261, 0.029, 2.431], [2.262, 6.936, 8.034], [6.481, 2.639, 0.776], [6.299, 5.655, 0.835], [4.121, 4.106, 6.362], [4.711, 0.28, 5.11], [10.45, 4.65, 8.806], [6.001, 5.633, 3.78], [0.314, 10.662, 0.243], [9.758, 1.715, 4.517], [7.007, 10.476, 7.685], [0.792, 8.25, 5.473], [2.428, 2.282, 4.606], [8.558, 5.832, 2.222], [9.839, 10.07, 6.731], [7.515, 6.051, 9.711], [0.284, 1.665, 7.101], [1.878, 1.695, 9.663], [4.758, 5.78, 8.191], [6.791, 0.808, 2.816], [5.659, 8.596, 2.503], [1.22, 5.583, 0.544], [7.559, 7.78, 7.713], [3.964, 1.466, 7.819], [5.62, 8.32, 9.97], [8.949, 7.589, 4.807], [7.952, 10.432, 4.555], [9.54, 5.013, 5.889], [6.958, 5.598, 6.521], [3.375, 9.961, 10.804], [4.994, 2.663, 2.951], [11.105, 10.254, 3.762], [9.463, 1.811, 1.764]], "W": [[7.493, 3.048, 10.084], [5.153, 1.366, 1.578], [2.913, 5.656, 1.117], [8.106, 6.316, 0.378]]}}, "run_times": ["r²SCAN response to a field in our DFT code, 4 runs (97 to 101 atoms): 30 to 32 s each on one H100."]}